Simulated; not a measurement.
{"formula": "Mg2PdZn5", "space_group": "I4/mmm", "property": "Bader charges", "method": {"name": "r²SCAN, with Bader's analysis of the density", "program": "our DFT code", "known_error": "In our tests on over 100 crystals, our DFT code's and VASP's mean charges of an element differed by 0.01 e in the median, and by about 0.3 e at most, in perchlorates, where our DFT code's match a calculation with all the electrons."}, "notes": ["Sites are numbered by element in the order of the structure's list, and are given only where an element's atoms differ by 0.05 e or more.", "A Bader charge is not an oxidation state: in a salt it's usually smaller, and in an alloy it also counts how the atoms share the space.", "Our own script averages the atoms' charges, and gives any maximum of the density on a bond between two like atoms of a non-metal or metalloid to those atoms.", "Electrons between the atoms, as in an electride, count as an atom's unless the density has a maximum there."], "values": {"mean_charges_e": {"Mg": 1.59, "Pd": -1.14, "Zn": -0.41}, "charges_of_unlike_sites_e": {"Zn1": -0.57, "Zn2": -0.36}, "mean_basin_volumes_Å3": {"Mg": 5.6, "Pd": 22.3, "Zn": 17.6}}, "structure": {"cell": {"a": 5.493, "c": 8.069}, "sites": [["Mg", "4c", 0, 0.5, 0], ["Pd", "2a", 0, 0, 0], ["Zn", "2b", 0, 0, 0.5], ["Zn", "8f", 0.25, 0.25, 0.25]], "relaxed_in": "r²SCAN", "starting_structure": "a calculated one from the Alexandria database"}, "ground_state": {"method": "r²SCAN", "program": "our DFT code", "energy_above_hull_meV_per_atom": 112, "magnetic_order": "none"}, "run_times": {"this_property": ["Our DFT code, r²SCAN single point with Bader charges (8 atoms, 9×9×9 k-mesh): 10 s on 4 vCPUs (AMD EPYC)."]}}